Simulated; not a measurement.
{"formula": "CdCr2O4", "space_group": "Fd-3m", "property": "magnetic ground state among collinear orders", "method": {"name": "r²SCAN+U (U = 1 eV on Cr)", "program": "dft", "known_error": "On oxides and halides with a U in our tests, it told rightly whether a magnet has a net moment or is an antiferromagnet in 158 of 184, missed measured ordered moments by 0.3 μB on average, and gave an order to 10 of 11 that really have none. Its competing phases and elements may have used one too. Put on one zero, their energies agreed within 0.13 meV per atom in nine of ten, but about one magnetic run in fifty ended in another state."}, "notes": ["The moments are spins alone, and a site's is that within a sphere whose radius is about 0.4 of its atom's shortest bond.", "In our tests on oxides, the gap in r²SCAN with a U missed measured ones by 0.5 eV on average, and was about as often too wide as too narrow."], "caution": "Some of these results are doubtful; see the notes after them.", "structure": {"origin_choice": 2, "cell": {"a": 8.625}, "sites": [["Cd", "8a", 0.125, 0.125, 0.125], ["Cr", "16d", 0.5, 0.5, 0.5], ["O", "32e", 0.2685, 0.2685, 0.2685]], "relaxed_in": "r²SCAN+U (U = 1 eV on Cr)", "starting_structure": "a measured one from the Crystallography Open Database"}, "values": {"magnetic_order": "ferromagnetic", "kind_of_order_is_decided_in_this_method": true, "net_moment_μB_per_formula_unit": 6.0, "magnetisation_T": 0.87, "site_moments_μB": {"Cr": 2.49}, "list_of_orders": [{"order": "parallel spins", "energy_meV_per_magnetic_atom": 0}, {"order": "spins opposed in 1/4 of the Cr–Cr pairs at 3.05 Å and half at 5.28 Å", "energy_meV_per_magnetic_atom": 2.3}, {"order": "spins opposed in 1/3 of the Cr–Cr pairs at 3.05 Å and 2/3 at 5.28 Å", "energy_meV_per_magnetic_atom": 2.7}, {"order": "spins opposed in 2/3 of the Cr–Cr pairs at 3.05 Å and 1/3 at 5.28 Å", "energy_meV_per_magnetic_atom": 5.6}]}, "measured": ["The measured magnetic order is antiferromagnetic, in a spiral, with the crystal distorted to tetragonal, by spherical neutron polarimetry, at low temperature (Matsuda et al., Physical Review B, 2007).", "A real order can be non-collinear, or repeat over a longer distance than any of the few arrangements that are calculated."], "ground_state": {"method": "r²SCAN+U", "program": "dft", "energy_above_hull_meV_per_atom": 0}, "notes_on_the_results": {"notes": ["By their coarse meshes of k-points, the list's energies can be several meV off.", "This is the lowest state found from seven collinear starts. The list's distances and energies, per Cr, are from rougher runs with fewer k-points, on the structure relaxed from parallel spins. With the two compared states relaxed and with the full k-points, the best other state lies 1.7 meV per Cr higher. The list leaves out further states, from +5.7 up."]}}